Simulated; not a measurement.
{"formula": "La3Pd2Zn2Si4", "space_group": "Immm", "property": "plasma frequency and Fermi velocity", "method": {"name": "r²SCAN", "program": "The DFT code and BoltzTraP2 26.3.1", "known_error": "In our tests on 28 metals, its plasma frequencies missed the measured ones by 13% in the median and were mostly too high, most of all in the magnets Fe and FeSn, at 1.7 and 2.6 times the measured."}, "notes": ["BoltzTraP2 interpolated the bands from 1149 irreducible k-points. The sums over the Fermi surface are at 300 K, without spin–orbit coupling. The plasma frequency is Drude's, unscreened. All electrons are taken to have one mean free path λ, which isn't calculated. Correlations that make electrons heavier are left out."], "values": {"plasma_frequency_eV": 2.62, "rms_fermi_velocity_1e5_m_per_s": 3.57, "resistivity_times_mean_free_path_1e-16_ohm_m2": 28.5, "lowest_plasma_frequency_eV": 2.02, "highest_plasma_frequency_eV": 2.89, "resistivity_times_mean_free_path_along_best_axis_1e-16_ohm_m2": 20.2, "resistivity_times_mean_free_path_along_worst_axis_1e-16_ohm_m2": 49.7}, "structure": {"cell": {"a": 4.227, "b": 4.266, "c": 25.154}, "sites": [["La", "2a", 0, 0, 0], ["La", "4j", 0.5, 0, 0.3525], ["Pd", "4j", 0.5, 0, 0.0958], ["Zn", "4i", 0, 0, 0.2498], ["Si", "4i", 0, 0, 0.4521], ["Si", "4j", 0.5, 0, 0.1925]], "relaxed_in": "r²SCAN", "starting_structure": "a calculated one from the Open Quantum Materials Database"}, "ground_state": {"method": "r²SCAN", "program": "dft", "energy_above_hull_meV_per_atom": 22, "magnetic_order": "none"}, "notes_on_the_results": {"notes": ["The plasma frequency is 2.89 eV along b, 2.86 along a and 2.02 along c, with a root mean square of 2.62. On their own k-mesh, these sums have 0.43 states per eV and atom at the Fermi level.", "The resistivity times λ is 20.2 × 10⁻¹⁶ Ω m² along a, 28.2 along b and 49.7 along c, with a harmonic mean of 28.5."]}, "run_times": {"this_property": ["r²SCAN single point with band energies, 7 runs (11 atoms, 200 k-points): from 9 s (bands at 75 k-points) to 35 s (bands at 1,149 k-points) on 16 vCPUs (AMD EPYC), summing to 2.1 min.", "BoltzTraP2, band interpolation and Boltzmann transport, 4 runs (11 atoms, 7 bands): from 4 s (75 irreducible k-points) to 12 s (1,149 irreducible k-points) on 4 vCPUs (AMD EPYC), summing to 25 s.", "Together these used 36 vCPU-minutes."]}}